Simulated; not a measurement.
{"formula": "FrFeMo2O8", "space_group": "P-3", "property": "magnetic ground state among collinear orders", "method": {"name": "r²SCAN+U (U = 2.5 eV on Fe and 2.7 eV on Mo)", "program": "dft", "known_error": "On oxides and halides with a U in our tests, it told rightly whether a magnet has a net moment or is an antiferromagnet in 158 of 184, missed measured ordered moments by 0.3 μB on average, and gave an order to 10 of 11 that really have none."}, "notes": ["The moments are spins alone, and a site's is that within a sphere whose radius is about 0.4 of its atom's shortest bond.", "A label such as O2 counts that element's sites, in the structure's order.", "The values with spin–orbit coupling rest on a further run, with no atom moved and the spins started along c. All the others leave it out.", "Nearly all the compounds of Fr from which the hull is built are copies of like elements' compounds, so a missing competing phase is likelier than usual.", "In our tests on oxides, the gap in r²SCAN with a U missed measured ones by 0.5 eV on average, and was about as often too wide as too narrow.", "The nearest spins form triangles, whose three spins can't all be opposed. So a non-collinear order, which this search leaves out, may be lower."], "caution": "Some of these results are doubtful; see the notes after them.", "values": {"magnetic_order": "antiferromagnetic", "kind_of_order_is_decided_in_this_method": true, "net_moment_μB_per_formula_unit": 0.0, "site_moments_μB": {"Fe": [4.05, -4.05], "O2": [0.06, -0.06]}, "with_spin_orbit": {"sizes_of_spin_moments_μB": {"Fe": 4.04}}, "without_it_on_the_same_k_points": {"sizes_of_spin_moments_μB": {"Fe": 4.05}}, "list_of_orders": [{"order": "the ground state's order (spins opposed in 2/3 of the Fe–Fe pairs at 5.57 Å and none at 8.49 Å)", "energy_meV_per_magnetic_atom": -2.3}, {"order": "spins opposed in 2/3 of the Fe–Fe pairs at 5.57 Å and all at 8.49 Å", "energy_meV_per_magnetic_atom": -2.3}, {"order": "spins opposed in none of the Fe–Fe pairs at 5.57 Å and all at 8.49 Å", "energy_meV_per_magnetic_atom": 0.0}, {"order": "parallel spins", "energy_meV_per_magnetic_atom": 0}]}, "structure": {"cell": {"a": 5.569, "c": 8.487}, "sites": [["Fr", "1a", 0, 0, 0], ["Fe", "1b", 0, 0, 0.5], ["Mo", "2d", "1/3", "2/3", 0.3002], ["O", "2d", "1/3", "2/3", 0.0968], ["O", "6g", 0.0871, 0.3254, 0.3628]], "relaxed_in": "r²SCAN+U (U = 2.5 eV on Fe and 2.7 eV on Mo)", "starting_structure": "a guess, made by putting other elements into another crystal's structure, with its cell estimated from like compounds, by learned potentials and a fit to DFT's volumes"}, "ground_state": {"method": "r²SCAN+U", "program": "dft", "energy_above_hull_meV_per_atom": 0}, "notes_on_the_results": {"notes": ["By their coarse meshes of k-points, the list's energies can be several meV off.", "Spins are opposed in 2/3 of the Fe–Fe pairs at 5.57 Å. The spins form alternating (100) layers, 4.8 Å apart.", "This is the lowest state found from five collinear starts. The list's distances and energies, per Fe, are from rougher runs with fewer k-points, on the structure relaxed from parallel spins. With the full k-points, and relaxed only where that promised a gain, this state lies 2.3 meV per Fe below parallel spins. Relaxing this order promised next to no gain, so its structure is the one to which the parallel start relaxed. The list leaves out the state without moments, which lies at +3045."]}}